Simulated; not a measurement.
{"formula": "TiPd", "space_group": "Pmma", "property": "surface energy and work function", "of": {"face": "(1 0 1)", "terminations": ["half a plane of Pd, with Pd at 0.45 Å beneath it as cut", "half a plane of Pd, with Ti at 1.24 Å beneath it as cut"]}, "method": {"name": "r²SCAN on a slab", "program": "dft", "known_error": "In our r²SCAN tests on four faces of Fe and Ni, work functions were 0.25 to 1.0 eV too low, and Fe's mean surface energy matched measurement; other magnets' are untested."}, "notes": ["The slab was started in the crystal's magnetic order, and no other was tried at the face.", "The surface stress is rough: in our test on one face of a metal, it went from 0.8 to 1.9 N/m with the mesh and the thickness.", "The moments are sizes, for each element's outermost atoms, however deep those lie. Each is within a sphere whose radius is about 0.4 of its atom's shortest bond, so a change in that bond at the face changes the value by that alone.", "The cut leaves half of one plane on each side, and a face that ends in a whole plane can have very different values.", "The cut breaks 42.6 Ti–Pd (2.73 to 2.86 Å), 5.3 Pd–Pd (2.87 Å) and 5.3 Ti–Ti (2.93 Å) bonds per nm², for the two new faces together.", "The slab's two sides differ, so its energy and stress are their means, and any pair of numbers is in the order of the terminations.", "The slab is bare and stoichiometric. A learned potential (PET-OMat) chose its cut and starting positions, from which r²SCAN relaxed it, with its middle held. A reconstruction may have been missed, and no other thickness was tried.", "The remaining notes are on the crystal's structure and ground state.", "A real form can lie above another if it is made at high pressure or temperature. DFT can also misrank two forms, as r²SCAN puts rutile above anatase, and hcp Co above bcc.", "r²SCAN can give a metal moments that are too large, or that the real one lacks, and can choose the wrong order."], "caution": "The crystal's structure or ground state is in some doubt; see the notes after the results.", "values": {"mean_surface_energy_J_per_m2": 2.0, "work_function_eV": [4.35, 4.03], "mean_tensile_surface_stress_averaged_over_directions_N_per_m": 0.8, "outer_atoms_move_out_from_slab_middle_A": [{"Pd": -0.27}, {"Pd": -0.07}], "moment_within_spheres_of_topmost_atoms_μB": [{"Ti": {"least": 0.33, "greatest": 0.97}}, {"Ti": 1.07}], "their_moment_within_spheres_in_the_crystal_μB": [{"Ti": 0.7}, {"Ti": 0.7}]}, "structure": {"cell": {"a": 4.508, "b": 2.837, "c": 4.856}, "sites": [["Ti", "2e", 0.25, 0, 0.1934], ["Pd", "2f", 0.25, 0.5, 0.6822]], "relaxed_in": "r²SCAN", "starting_structure": "a calculated one from the Materials Project", "slab": {"atoms": 32, "thickness_A": 13.2, "surface_cell": {"a": 2.84, "b": 13.25, "gamma": 90.0}}}, "ground_state": {"method": "r²SCAN", "program": "dft", "energy_above_hull_meV_per_atom": 6, "magnetic_order": "antiferromagnetic", "kind_of_order_is_decided_in_this_method": false}, "notes_on_the_results": {"notes": ["Another cut of this face gives 1.94 J/m², as the mean of its two sides.", "The remaining notes are on the crystal's structure and ground state.", "The crystal lies 6 meV per atom above another structure of this formula, one built by analogy in space group P31m.", "The magnetic order is undecided, since the lowest states are too close to rank with confidence."]}, "run_times": {"this_property": ["The learned potential PET-OMat, first guess at the structure, which DFT may not use (8 atoms): 10 s on 4 vCPUs (AMD EPYC).", "The learned potential PET-OMat, screening and relaxations of candidate slabs, 3 runs (at most 96 atoms): from 23 s (1 face) to 89 s (12 faces) on 16 vCPUs (Intel Xeon), summing to 2.5 min.", "r²SCAN relaxation in a fixed cell, 5 runs (spin-polarised, cell with vacuum): from 2.1 min (16 atoms, 104 k-points, 4 steps) to 20 min (32 atoms, 39 k-points, 4 steps) on 16 vCPUs (AMD EPYC), summing to 42 min.", "r²SCAN single point, 8 runs (spin-polarised): from 21 s (8 atoms, 1,680 k-points) to 21 min (32 atoms, 100 k-points, cell with vacuum) on 16 vCPUs (AMD EPYC), summing to 34 min.", "Together these used 21 vCPU-hours.", "These runs were for 5 cuts of its faces together."]}}